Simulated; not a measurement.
{"formula": "TiMn3Co4", "space_group": "Im-3m", "property": "magnetocrystalline anisotropy and orbital moments", "method": {"name": "r²SCAN with spin–orbit coupling, by second variation with a local stand-in for r²SCAN's exchange–correlation kernel in the spins' response", "program": "dft", "known_error": "We haven't tested its orbital moments against measurements."}, "notes": ["These values belong to the calculated collinear order, which may well not be the real one, and another order would have others.", "Orbital moments are means over a site's atoms, within atomic spheres, in second variation, and positive where parallel to the atom's spin.", "The finest k-mesh has 512 points, with 64 empty bands and a smearing of 0.1 eV.", "The remaining notes are on the crystal's structure and ground state.", "r²SCAN puts the magnetic metals Cr, Fe and Co too low in energy beside many of their compounds, so one that has been made can seem unstable, most of all where that element is among its competing phases.", "r²SCAN can give a metal moments that are too large, or that the real one lacks, and can choose the wrong order.", "r²SCAN's large moments on Mn made several metals' volumes over 5% too large in our tests."], "values": {"anisotropy_constant_MJ_per_m3": null, "spin_magnetisation_T": 1.6, "orbital_moments_μB": {"spins along a": {"Ti": -0.013, "Mn": 0.009, "Co": 0.035}}}, "structure": {"cell": {"a": 5.766}, "sites": [["Ti", "2a", 0, 0, 0], ["Mn", "6b", 0, 0.5, 0.5], ["Co", "8c", 0.25, 0.25, 0.25]], "relaxed_in": "r²SCAN", "starting_structure": "a calculated one from the Alexandria database"}, "ground_state": {"method": "r²SCAN", "program": "dft", "energy_above_hull_meV_per_atom": 6, "magnetic_order": "ferrimagnetic"}, "notes_on_the_results": {"notes": ["Spin–orbit coupling is added to the collinear state by second variation. In r²SCAN the spin moments within atomic spheres are Ti −0.79, Mn 3.18, Co 1.34 μB.", "The crystal and its order are cubic, so to second order in the coupling no direction is favoured. The fourth-order constant that is left isn't calculated. In a metal it is usually some hundredths of a MJ/m³, but can be much more where an atom has a large orbital moment."]}, "run_times": {"this_property": ["r²SCAN single point with force-theorem magnetic anisotropy (8 atoms, 8×8×8 k-mesh, spin-polarised): 36 s on 4 vCPUs (AMD EPYC)."]}}